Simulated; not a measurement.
{"series": "Core levels after adsorption of HfCl4 on hydroxylated SiO₂", "what_changes": "its form and face", "about": "These values are gathered from the members' own records, and the series may have further members that aren't given here. A pair of members is compared in the methods that have both. The methods disagree on it if two put it in opposite orders, each by more than any stated margin, and it's otherwise too close to tell if one is within that margin. Signs are counted likewise. A percentage is null where the mean size is within the margin. Agreement between methods doesn't show that they're right.", "quantities": [{"quantity": "Hf 4f7/2 binding energy from the clean face's vacuum level, in eV", "methods_and_checks": ["Plane-wave PAW DFT in VASP 6.6.1, as the difference of total energies with and without a core hole, corrected on a surface for the hole's periodic images. Each functional takes the same structure, which r²SCAN+rVV10 in our DFT code relaxed, mostly from a learned potential's proposal. Each element's binding energies are tied to one measured line, so the functionals' agreement on their size shows little, and it's their changes between members that test them. The runs have a frozen core, and on our test molecules r²SCAN's 2p shifts of Al, Si, P and S were on average 6 to 7% larger than all-electron PySCF's, by up to 0.6 eV, and some metals' were off by as large a share or more. A small shift whose initial- and final-state parts nearly cancel can be off by a larger one. A member with unlike atoms of an element gives the sort that its note names. Unless the quantity names an element, that atom can be of another element from one member to the next, as the one that binds comes first. Outside metals each face has its own zero, its vacuum level, so a change of binding energy between faces includes that of their potentials, and spectra wouldn't show it as it stands. Members can differ in their site and coverage, and their own records have the known errors."], "members": [{"member": "α-quartz SiO₂(0001) with 9.7 geminal silanols per nm²", "note": "4f7/2 of Hf in HfCl4, bonded to 4 Cl, and to 2 O of the surface; its sort is unchecked against measurements", "r²SCAN": 22.9, "HSE06": 22.92, "PBEsol": 22.45}, {"member": "α-quartz SiO₂(10-10) with 7.6 vicinal silanols per nm²", "note": "4f7/2 of Hf in HfCl4, bonded to 4 Cl, and to O of the surface; its sort is unchecked against measurements", "r²SCAN": 23.3, "HSE06": 23.31, "PBEsol": 22.87}, {"member": "α-cristobalite SiO₂(101) with 4.9 single silanols per nm²", "note": "4f7/2 of Hf in HfCl4, bonded to 4 Cl, and to 2 O of the surface; its sort is unchecked against measurements", "r²SCAN": 23.47, "HSE06": 23.49, "PBEsol": 23.01}, {"member": "amorphous SiO₂ with 4.1 OH per nm²", "note": "4f7/2 of Hf in HfCl4, bonded to 4 Cl, and to 2 O of the surface; its sort is unchecked against measurements", "r²SCAN": 22.99, "HSE06": 23.0, "PBEsol": 22.53}], "agreement": {"margin": 0.1, "all methods": {"on_each_member's_sign": {"agree": 4, "disagree": 0}, "on_each_pair's_order": {"agree": 5, "disagree": 0, "too_close_to_tell": 1}}, "HSE06 against r²SCAN": {"on_each_member's_sign": {"agree": 4, "disagree": 0}, "on_each_pair's_order": {"agree": 5, "disagree": 0, "too_close_to_tell": 1}, "mean_difference": 0.015, "mean_absolute_difference_as_percent_of_the_mean_size": 0.1, "mean_absolute_difference_in_changes_between_members_as_percent_of_their_mean_size": 2.0}, "PBEsol against r²SCAN": {"on_each_member's_sign": {"agree": 4, "disagree": 0}, "on_each_pair's_order": {"agree": 5, "disagree": 0, "too_close_to_tell": 1}, "mean_difference": -0.45, "mean_absolute_difference_as_percent_of_the_mean_size": 1.9, "mean_absolute_difference_in_changes_between_members_as_percent_of_their_mean_size": 5.0}}}, {"quantity": "shift from free HfCl4's Hf bonded to 4 Cl, in eV", "methods_and_checks": ["Plane-wave PAW DFT in VASP 6.6.1, as the difference of total energies with and without a core hole, corrected on a surface for the hole's periodic images. Each functional takes the same structure, which r²SCAN+rVV10 in our DFT code relaxed, mostly from a learned potential's proposal. Each element's binding energies are tied to one measured line, so the functionals' agreement on their size shows little, and it's their changes between members that test them. The runs have a frozen core, and on our test molecules r²SCAN's 2p shifts of Al, Si, P and S were on average 6 to 7% larger than all-electron PySCF's, by up to 0.6 eV, and some metals' were off by as large a share or more. A small shift whose initial- and final-state parts nearly cancel can be off by a larger one. A member with unlike atoms of an element gives the sort that its note names. Unless the quantity names an element, that atom can be of another element from one member to the next, as the one that binds comes first. Outside metals each face has its own zero, its vacuum level, so a change of binding energy between faces includes that of their potentials, and spectra wouldn't show it as it stands. Members can differ in their site and coverage, and their own records have the known errors."], "members": [{"member": "α-quartz SiO₂(0001) with 9.7 geminal silanols per nm²", "note": "4f7/2 of Hf in HfCl4, bonded to 4 Cl, and to 2 O of the surface; counted from free HfCl4's Hf bonded to 4 Cl; its sort is unchecked against measurements", "r²SCAN": -1.37, "HSE06": -1.35, "PBEsol": -1.44}, {"member": "α-quartz SiO₂(10-10) with 7.6 vicinal silanols per nm²", "note": "4f7/2 of Hf in HfCl4, bonded to 4 Cl, and to O of the surface; counted from free HfCl4's Hf bonded to 4 Cl; its sort is unchecked against measurements", "r²SCAN": -0.97, "HSE06": -0.96, "PBEsol": -1.02}, {"member": "α-cristobalite SiO₂(101) with 4.9 single silanols per nm²", "note": "4f7/2 of Hf in HfCl4, bonded to 4 Cl, and to 2 O of the surface; counted from free HfCl4's Hf bonded to 4 Cl; its sort is unchecked against measurements", "r²SCAN": -0.8, "HSE06": -0.78, "PBEsol": -0.88}, {"member": "amorphous SiO₂ with 4.1 OH per nm²", "note": "4f7/2 of Hf in HfCl4, bonded to 4 Cl, and to 2 O of the surface; counted from free HfCl4's Hf bonded to 4 Cl; its sort is unchecked against measurements", "r²SCAN": -1.27, "HSE06": -1.27, "PBEsol": -1.35}], "agreement": {"margin": 0.1, "all methods": {"on_each_member's_sign": {"agree": 4, "disagree": 0}, "on_each_pair's_order": {"agree": 5, "disagree": 0, "too_close_to_tell": 1}}, "HSE06 against r²SCAN": {"on_each_member's_sign": {"agree": 4, "disagree": 0}, "on_each_pair's_order": {"agree": 5, "disagree": 0, "too_close_to_tell": 1}, "mean_difference": 0.0125, "mean_absolute_difference_as_percent_of_the_mean_size": 1.1, "mean_absolute_difference_in_changes_between_members_as_percent_of_their_mean_size": 3.5}, "PBEsol against r²SCAN": {"on_each_member's_sign": {"agree": 4, "disagree": 0}, "on_each_pair's_order": {"agree": 5, "disagree": 0, "too_close_to_tell": 1}, "mean_difference": -0.07, "mean_absolute_difference_as_percent_of_the_mean_size": 6.3, "mean_absolute_difference_in_changes_between_members_as_percent_of_their_mean_size": 5.0}}}, {"quantity": "Cl 2p3/2 binding energy from the clean face's vacuum level, in eV", "methods_and_checks": ["Plane-wave PAW DFT in VASP 6.6.1, as the difference of total energies with and without a core hole, corrected on a surface for the hole's periodic images. Each functional takes the same structure, which r²SCAN+rVV10 in our DFT code relaxed, mostly from a learned potential's proposal. Each element's binding energies are tied to one measured line, so the functionals' agreement on their size shows little, and it's their changes between members that test them. The runs have a frozen core, and on our test molecules r²SCAN's 2p shifts of Al, Si, P and S were on average 6 to 7% larger than all-electron PySCF's, by up to 0.6 eV, and some metals' were off by as large a share or more. A small shift whose initial- and final-state parts nearly cancel can be off by a larger one. A member with unlike atoms of an element gives the sort that its note names. Unless the quantity names an element, that atom can be of another element from one member to the next, as the one that binds comes first. Outside metals each face has its own zero, its vacuum level, so a change of binding energy between faces includes that of their potentials, and spectra wouldn't show it as it stands. Members can differ in their site and coverage, and their own records have the known errors."], "members": [{"member": "α-quartz SiO₂(0001) with 9.7 geminal silanols per nm²", "note": "2p3/2 of Cl in HfCl4, bonded to Hf; its sort is unchecked against measurements", "r²SCAN": 204.19, "HSE06": 204.2, "PBEsol": 204.19}, {"member": "α-quartz SiO₂(10-10) with 7.6 vicinal silanols per nm²", "note": "2p3/2 of Cl in HfCl4, bonded to Hf; the mean of 1 at 204.53 and 3 at 204.96 in r²SCAN; its sort is unchecked against measurements", "r²SCAN": 204.85, "HSE06": 204.86, "PBEsol": 204.85}, {"member": "α-cristobalite SiO₂(101) with 4.9 single silanols per nm²", "note": "2p3/2 of Cl in HfCl4, bonded to Hf; the mean of 2 at 204.42 and 2 at 204.84 in r²SCAN; its sort is unchecked against measurements", "r²SCAN": 204.63, "HSE06": 204.63, "PBEsol": 204.63}, {"member": "amorphous SiO₂ with 4.1 OH per nm²", "note": "2p3/2 of Cl in HfCl4, bonded to Hf; its sort is unchecked against measurements", "r²SCAN": 204.17, "HSE06": 204.17, "PBEsol": 204.16}], "agreement": {"margin": 0.1, "all methods": {"on_each_member's_sign": {"agree": 4, "disagree": 0}, "on_each_pair's_order": {"agree": 5, "disagree": 0, "too_close_to_tell": 1}}, "HSE06 against r²SCAN": {"on_each_member's_sign": {"agree": 4, "disagree": 0}, "on_each_pair's_order": {"agree": 5, "disagree": 0, "too_close_to_tell": 1}, "mean_difference": 0.005, "mean_absolute_difference_as_percent_of_the_mean_size": 0.0, "mean_absolute_difference_in_changes_between_members_as_percent_of_their_mean_size": 1.6}, "PBEsol against r²SCAN": {"on_each_member's_sign": {"agree": 4, "disagree": 0}, "on_each_pair's_order": {"agree": 5, "disagree": 0, "too_close_to_tell": 1}, "mean_difference": -0.0025, "mean_absolute_difference_as_percent_of_the_mean_size": 0.0, "mean_absolute_difference_in_changes_between_members_as_percent_of_their_mean_size": 1.2}}}, {"quantity": "shift from free HfCl4's Cl bonded to Hf, in eV", "methods_and_checks": ["Plane-wave PAW DFT in VASP 6.6.1, as the difference of total energies with and without a core hole, corrected on a surface for the hole's periodic images. Each functional takes the same structure, which r²SCAN+rVV10 in our DFT code relaxed, mostly from a learned potential's proposal. Each element's binding energies are tied to one measured line, so the functionals' agreement on their size shows little, and it's their changes between members that test them. The runs have a frozen core, and on our test molecules r²SCAN's 2p shifts of Al, Si, P and S were on average 6 to 7% larger than all-electron PySCF's, by up to 0.6 eV, and some metals' were off by as large a share or more. A small shift whose initial- and final-state parts nearly cancel can be off by a larger one. A member with unlike atoms of an element gives the sort that its note names. Unless the quantity names an element, that atom can be of another element from one member to the next, as the one that binds comes first. Outside metals each face has its own zero, its vacuum level, so a change of binding energy between faces includes that of their potentials, and spectra wouldn't show it as it stands. Members can differ in their site and coverage, and their own records have the known errors."], "members": [{"member": "α-quartz SiO₂(0001) with 9.7 geminal silanols per nm²", "note": "2p3/2 of Cl in HfCl4, bonded to Hf; counted from free HfCl4's Cl bonded to Hf; its sort is unchecked against measurements", "r²SCAN": -1.94, "HSE06": -1.95, "PBEsol": -1.94}, {"member": "α-quartz SiO₂(10-10) with 7.6 vicinal silanols per nm²", "note": "2p3/2 of Cl in HfCl4, bonded to Hf; the mean of 1 at -1.60 and 3 at -1.17 in r²SCAN; counted from free HfCl4's Cl bonded to Hf; its sort is unchecked against measurements", "r²SCAN": -1.28, "HSE06": -1.29, "PBEsol": -1.29}, {"member": "α-cristobalite SiO₂(101) with 4.9 single silanols per nm²", "note": "2p3/2 of Cl in HfCl4, bonded to Hf; the mean of 2 at -1.71 and 2 at -1.29 in r²SCAN; counted from free HfCl4's Cl bonded to Hf; its sort is unchecked against measurements", "r²SCAN": -1.5, "HSE06": -1.52, "PBEsol": -1.51}, {"member": "amorphous SiO₂ with 4.1 OH per nm²", "note": "2p3/2 of Cl in HfCl4, bonded to Hf; counted from free HfCl4's Cl bonded to Hf; its sort is unchecked against measurements", "r²SCAN": -1.96, "HSE06": -1.98, "PBEsol": -1.97}], "agreement": {"margin": 0.1, "all methods": {"on_each_member's_sign": {"agree": 4, "disagree": 0}, "on_each_pair's_order": {"agree": 5, "disagree": 0, "too_close_to_tell": 1}}, "HSE06 against r²SCAN": {"on_each_member's_sign": {"agree": 4, "disagree": 0}, "on_each_pair's_order": {"agree": 5, "disagree": 0, "too_close_to_tell": 1}, "mean_difference": -0.015, "mean_absolute_difference_as_percent_of_the_mean_size": 0.9, "mean_absolute_difference_in_changes_between_members_as_percent_of_their_mean_size": 1.6}, "PBEsol against r²SCAN": {"on_each_member's_sign": {"agree": 4, "disagree": 0}, "on_each_pair's_order": {"agree": 5, "disagree": 0, "too_close_to_tell": 1}, "mean_difference": -0.0075, "mean_absolute_difference_as_percent_of_the_mean_size": 0.4, "mean_absolute_difference_in_changes_between_members_as_percent_of_their_mean_size": 1.2}}}, {"quantity": "shift from the substrate's own line, of a surface atom that the species has changed, in eV", "methods_and_checks": ["Plane-wave PAW DFT in VASP 6.6.1, as the difference of total energies with and without a core hole, corrected on a surface for the hole's periodic images. Each functional takes the same structure, which r²SCAN+rVV10 in our DFT code relaxed, mostly from a learned potential's proposal. Each element's binding energies are tied to one measured line, so the functionals' agreement on their size shows little, and it's their changes between members that test them. The runs have a frozen core, and on our test molecules r²SCAN's 2p shifts of Al, Si, P and S were on average 6 to 7% larger than all-electron PySCF's, by up to 0.6 eV, and some metals' were off by as large a share or more. A small shift whose initial- and final-state parts nearly cancel can be off by a larger one. A member with unlike atoms of an element gives the sort that its note names. Unless the quantity names an element, that atom can be of another element from one member to the next, as the one that binds comes first. Outside metals each face has its own zero, its vacuum level, so a change of binding energy between faces includes that of their potentials, and spectra wouldn't show it as it stands. Members can differ in their site and coverage, and their own records have the known errors."], "members": [{"member": "α-quartz SiO₂(0001) with 9.7 geminal silanols per nm²", "note": "1s of surface O bonded to H and Si, and to Hf of the species; its sort is unchecked against measurements", "r²SCAN": 0.98, "HSE06": 1.0, "PBEsol": 0.88}, {"member": "α-quartz SiO₂(10-10) with 7.6 vicinal silanols per nm²", "note": "1s of surface O bonded to H and Si, and to Hf of the species; its sort is unchecked against measurements", "r²SCAN": 0.68, "HSE06": 0.72, "PBEsol": 0.62}, {"member": "α-cristobalite SiO₂(101) with 4.9 single silanols per nm²", "note": "1s of surface O bonded to H and Si, and to Hf of the species; its sort is unchecked against measurements", "r²SCAN": 2.0, "HSE06": 2.02, "PBEsol": 1.91}, {"member": "amorphous SiO₂ with 4.1 OH per nm²", "note": "1s of surface O bonded to H and Si, and to Hf of the species; its sort is unchecked against measurements", "r²SCAN": 0.9, "HSE06": 0.95, "PBEsol": 0.81}], "agreement": {"margin": 0.1, "all methods": {"on_each_member's_sign": {"agree": 4, "disagree": 0}, "on_each_pair's_order": {"agree": 5, "disagree": 0, "too_close_to_tell": 1}}, "HSE06 against r²SCAN": {"on_each_member's_sign": {"agree": 4, "disagree": 0}, "on_each_pair's_order": {"agree": 5, "disagree": 0, "too_close_to_tell": 1}, "mean_difference": 0.0325, "mean_absolute_difference_as_percent_of_the_mean_size": 2.9, "mean_absolute_difference_in_changes_between_members_as_percent_of_their_mean_size": 2.7}, "PBEsol against r²SCAN": {"on_each_member's_sign": {"agree": 4, "disagree": 0}, "on_each_pair's_order": {"agree": 5, "disagree": 0, "too_close_to_tell": 1}, "mean_difference": -0.085, "mean_absolute_difference_as_percent_of_the_mean_size": 7.5, "mean_absolute_difference_in_changes_between_members_as_percent_of_their_mean_size": 3.0}}}]}